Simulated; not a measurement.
{"formula": "Pu7PBr12", "space_group": "R-3", "property": "magnetic ground state among collinear orders", "method": {"name": "r²SCAN+U (U = 1 eV on Pu)", "program": "dft", "known_error": "Our tests don't give its error for the magnetic order of a compound of Np or Pu, and it can choose the wrong order, or give one to a crystal that really has none."}, "notes": ["The moments are spins alone, and a site's is that within a sphere whose radius is about 0.4 of its atom's shortest bond.", "A label such as Pu1 counts that element's sites, in the structure's order.", "The values with spin–orbit coupling rest on a further run, with no atom moved and the spins started along c. All the others leave it out. A small change in an actinide's spin doesn't show that the coupling matters little.", "The polarisation is averaged over about 0.1 eV.", "The moments on plutonium are the spins alone, without the orbital moment, which opposes the spin and is usually as large or larger. The real moments on plutonium, and their order, may be quite different, and in many such metals they vanish. With five 5f electrons plutonium's real moment is about 1 μB at most, and with six it is zero, so a larger spin here doesn't mean a larger real moment."], "caution": "Some of these results are doubtful; see the notes after them.", "structure": {"cell": {"a": 15.052, "c": 10.664}, "sites": [["Pu", "3a", 0, 0, 0], ["Pu", "18f", 0.0469, 0.1733, 0.3477], ["P", "3b", 0, 0, 0.5], ["Br", "18f", 0.0207, 0.5873, 0.1621], ["Br", "18f", 0.0477, 0.1768, 0.8282]], "relaxed_in": "r²SCAN+U (U = 1 eV on Pu)", "starting_structure": "a calculated one from the Alexandria database"}, "values": {"magnetic_order": "ferromagnetic", "kind_of_order_is_decided_in_this_method": true, "net_moment_μB_per_formula_unit": 41.0, "magnetisation_T": 0.69, "site_moments_μB": {"Pu1": 5.45, "Pu2": 5.23, "P": -0.15}, "spin_polarisation_at_fermi_level_percent": 100, "whole_band_gap_of_the_insulating_spin_eV": 3.37, "with_spin_orbit": {"sizes_of_spin_moments_μB": {"Pu": {"from": 5.04, "to": 5.27}}, "net_spin_moment_μB_per_formula_unit": 40.03}, "without_it_on_the_same_k_points": {"sizes_of_spin_moments_μB": {"Pu": {"from": 5.23, "to": 5.45}}, "net_spin_moment_μB_per_formula_unit": 41.0}, "list_of_orders": [{"order": "parallel spins", "energy_meV_per_magnetic_atom": 0}, {"order": "spins opposed in none of the Pu2–Pu2 pairs at 4.00 Å, none at 4.34 Å, none at 4.36 Å, all of the Pu1–Pu2 pairs at 4.37 Å, none of the Pu2–Pu2 pairs at 6.05 Å and all of the Pu1–Pu2 pairs at 7.22 Å", "energy_meV_per_magnetic_atom": 8.7}, {"order": "spins opposed in none of the Pu2–Pu2 pairs at 4.00 Å, none at 4.34 Å, all at 4.36 Å, none of the Pu1–Pu2 pairs at 4.37 Å, 2/3 of the Pu2–Pu2 pairs at 6.05 Å and all of the Pu1–Pu2 pairs at 7.22 Å", "energy_meV_per_magnetic_atom": 21}, {"order": "spins opposed in all of the Pu2–Pu2 pairs at 4.00 Å, none at 4.34 Å, none at 4.36 Å, none of the Pu1–Pu2 pairs at 4.37 Å, all of the Pu2–Pu2 pairs at 6.05 Å and all of the Pu1–Pu2 pairs at 7.22 Å", "energy_meV_per_magnetic_atom": 67}]}, "ground_state": {"method": "r²SCAN+U", "program": "dft", "energy_above_hull_meV_per_atom": 0}, "notes_on_the_results": {"notes": ["By their coarse meshes of k-points, the list's energies can be several meV off.", "The pairs that Br bridges at over 140° are Pu–Br–Pu at 6.05 Å (176°).", "This is the lowest state found from 36 collinear starts. The list's distances and energies, per Pu, are from rougher runs with fewer k-points, on the structure relaxed from parallel spins. With the two compared states relaxed and with the full k-points, the best other state lies 7.8 meV per Pu higher. The list leaves out further states, from +21 up.", "An order of the f orbitals strains the crystal by up to 0.2% and shifts atoms by up to 0.01 Å, which is averaged out in the structure that is given.", "The electrons with a U may settle in several states, and this is the lowest that a search found in this cell. The orbitals with a U have less symmetry than the starting structure, and the atoms were free to follow.", "It is a half-metal, with its gap in the minority spin.", "The crystal comes out as a metal with its U, which suits insulators: a U favours moments, and an order of charges or orbitals that would open a gap can be missed."]}}